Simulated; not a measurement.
{"formula": "Ba2Ir7O18", "space_group": "P-1", "property": "magnetic moments under pressure", "method": {"name": "r²SCAN, from cells of slightly less and more volume with the shape and atoms relaxed, at 0 K", "program": "dft", "known_error": "In our tests of r²SCAN on three strongly magnetic metals, the net moment's fall with pressure was within 12% of the measured one in two of them, but three times too small in YFe₂, and in 29 crystals whose d ln m/d ln V was 1 or more, another meta-GGA found no magnetic order in half, and typically differed by a factor of two in the rest."}, "notes": ["The values leave out spin–orbit coupling.", "The remaining notes are on the crystal's structure and ground state.", "Without a U, r²SCAN can turn an insulating oxide or halide with moments into a metal.", "The magnetic orders were compared without spin–orbit coupling, which is strong on Ir, and can change which is lowest.", "r²SCAN can give a metal moments that are too large, or that the real one lacks, and can choose the wrong order."], "caution": "The crystal's structure or ground state is in some doubt; see the notes after the results.", "values": {"log_moment_slope_with_log_volume": 2.71, "hydrostatic_bulk_modulus_GPa": 141}, "structure": {"cell": {"a": 6.787, "b": 7.09, "c": 7.592, "alpha": 92.66, "beta": 95.89, "gamma": 115.02}, "sites": [["Ba", "2i", 0.3152, 0.6876, 0.1234], ["Ir", "1a", 0, 0, 0], ["Ir", "2i", 0.1736, 0.3776, 0.699], ["Ir", "2i", 0.1911, 0.8726, 0.6847], ["Ir", "2i", 0.3959, 0.2801, 0.3842], ["O", "2i", 0.0778, 0.2759, 0.9224], ["O", "2i", 0.0941, 0.6, 0.7766], ["O", "2i", 0.0981, 0.1276, 0.251], ["O", "2i", 0.0984, 0.7639, 0.4424], ["O", "2i", 0.2735, 1.0009, 0.9292], ["O", "2i", 0.2787, 0.1652, 0.6121], ["O", "2i", 0.3172, 0.5069, 0.4851], ["O", "2i", 0.4722, 0.555, 0.8097], ["O", "2i", 0.4933, 0.92, 0.6694]], "relaxed_in": "r²SCAN", "starting_structure": "a guess, made by putting other elements into another crystal's structure, and relaxing or resizing it with learned potentials"}, "ground_state": {"method": "r²SCAN", "program": "dft", "energy_above_hull_meV_per_atom": 0, "magnetic_order": "antiferromagnetic", "kind_of_order_is_decided_in_this_method": false}, "notes_on_the_results": {"notes": ["With 2% less and more volume (steps of 0.02 in ln V), and the shape and atoms relaxed, in the same magnetic order, the pressure changes by +2.95 and −2.71 GPa, which is a bulk modulus of 141 GPa. Each 1% of volume changes a by 0.30%, b by 0.25% and c by 0.44%, and the angles too.", "The integral of the spin density's size, which is 0.15 μB per atom, changes by −5.43% when squeezed and by +5.42% when stretched, so d ln m/d ln V is 2.71.", "The remaining notes are on the crystal's structure and ground state.", "The magnetic order is undecided, since the lowest states are too close to rank with confidence.", "Spin–orbit coupling takes the ground state's density of states at the Fermi level from 0.35 to 0.45 per eV per atom.", "Spin–orbit coupling takes the ground state's largest spin moment from 0.32 to 0.13 μB."]}, "run_times": {"this_property": ["r²SCAN relaxation in a fixed cell, 9 runs (54 atoms, 168 k-points, spin-polarised): from 7.2 min to 13 min (both of those: 7 steps) on 16 vCPUs (AMD EPYC), summing to 91 min."]}}